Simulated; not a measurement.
{"formula": "MoO2Br2", "space_group": "Cc", "property": "Seebeck coefficient against doping and temperature", "of": {"carriers": "holes"}, "method": {"name": "Boltzmann equation at a constant relaxation time, on r²SCAN's bands with spin–orbit coupling and without rVV10", "program": "The DFT code and BoltzTraP2 26.3.1", "known_error": "In our only tests with gaps over 1 eV in r²SCAN, on three oxides and TiCoSb, whose gaps reach 2.2 eV, it fell short of all 14 measured coefficients, typically by a third."}, "notes": ["BoltzTraP2 interpolated the bands from 378 k-points that symmetry leaves distinct, and misses further points near the edges by about 2 meV.", "Each mass is that of one parabolic band with as many holes and the same conductivity or Seebeck coefficient.", "The values without an axis are for grains of all orientations side by side. In so low a symmetry the axes are the conductivity's principal ones, which are found anew at each doping and temperature.", "While one sign of carrier conducts, the coefficient depends on how the relaxation time changes with energy, and not on its length. The second set of values has scattering in proportion to the density of states, which in doped crystals missed measurements by more, nearly always falling short, and sometimes had the wrong sign.", "Doping only moves the Fermi level in the static crystal's bands, which is crude at 10²¹ per cm³. Phonon drag and polarons are left out, and whether the crystal can be so doped or so heated isn't calculated.", "The remaining notes are on the crystal's structure and ground state.", "The gap in r²SCAN+rVV10 is typically 20 to 30% too narrow, by our tests."], "caution": "Some of these results are doubtful; see the notes after them.", "values": {"net_doping_per_cm3": [1e+18, 1e+19, 1e+20, 1e+21], "seebeck_coefficient_microvolt_per_K": {"300 K": [589, 393, 213, 91], "600 K": [711, 514, 320, 147], "900 K": [752, 566, 369, 180]}, "seebeck_coefficient_with_scattering_by_density_of_states_microvolt_per_K": {"300 K": [498, 302, 127, 35], "600 K": [616, 418, 227, 81], "900 K": [666, 486, 291, 118]}, "seebeck_coefficient_by_axis_microvolt_per_K": {"best conducting": {"300 K": [594, 398, 218, 89], "600 K": [710, 512, 317, 140], "900 K": [743, 559, 362, 170]}, "second": {"300 K": [589, 393, 211, 82], "600 K": [701, 503, 308, 132], "900 K": [748, 551, 354, 164]}, "third": {"300 K": [566, 370, 195, 130], "600 K": [747, 550, 360, 205], "900 K": [795, 620, 424, 235]}}, "conductivity_over_relaxation_time_1e18_per_ohm_m_s": {"300 K": [0.018, 0.18, 1.7, 15], "600 K": [0.015, 0.15, 1.5, 13], "900 K": [0.013, 0.12, 1.2, 11]}, "conductivity_over_relaxation_time_by_axis_1e18_per_ohm_m_s": {"best conducting": {"300 K": [0.03, 0.3, 2.9, 26], "600 K": [0.026, 0.26, 2.5, 22], "900 K": [0.021, 0.21, 2.1, 18]}, "second": {"300 K": [0.017, 0.17, 1.7, 14], "600 K": [0.014, 0.14, 1.4, 11], "900 K": [0.011, 0.11, 1.1, 9.3]}, "third": {"300 K": [0.0062, 0.061, 0.54, 4.4], "600 K": [0.0053, 0.053, 0.52, 5.4], "900 K": [0.0056, 0.055, 0.55, 5.7]}}, "undoped_seebeck_coefficient_microvolt_per_K": {"900 K": -47}, "undoped_seebeck_coefficient_with_scattering_by_density_of_states_microvolt_per_K": {"900 K": -269}, "undoped_seebeck_coefficient_by_axis_microvolt_per_K": {"best conducting": {"900 K": -141}, "second": {"900 K": -360}, "third": {"900 K": 839}}, "undoped_conductivity_over_relaxation_time_1e18_per_ohm_m_s": {"900 K": 0.0019}, "undoped_conductivity_over_relaxation_time_by_axis_1e18_per_ohm_m_s": {"best conducting": {"900 K": 0.0036}, "second": {"900 K": 0.0013}, "third": {"900 K": 0.00085}}, "undoped_carriers_of_each_sign_per_cm3": {"900 K": 7.2e+16}, "fermi_level_below_the_valence_band_top_eV": {"300 K": [-0.11, -0.04, 0.02, 0.14], "600 K": [-0.28, -0.16, -0.04, 0.11], "900 K": [-0.49, -0.31, -0.13, 0.07]}, "conductivity_mass_in_electron_masses": {"300 K": [1.6, 1.6, 1.6, 1.9], "600 K": [1.9, 1.9, 1.9, 2.2], "900 K": [2.3, 2.3, 2.3, 2.5]}, "seebeck_mass_in_electron_masses": {"300 K": [2.1, 2.1, 2.3, 3.2], "600 K": [2.7, 2.7, 2.8, 3.0], "900 K": [2.7, 2.7, 2.7, 2.7]}, "highest_power_factor_over_relaxation_time_1e10_W_per_m_K2_s": {"300 K": 12, "600 K": 28, "900 K": 36}, "doping_at_that_power_factor_per_cm3": {"300 K": 9e+20, "600 K": 9e+20, "900 K": 1e+21}, "seebeck_coefficient_at_that_power_factor_microvolt_per_K": {"300 K": 96, "600 K": 152, "900 K": 180}, "with_a_coefficient_of_at_least_100_microvolt_per_K": {"highest_power_factor_over_relaxation_time_1e10_W_per_m_K2_s": {"300 K": 12}, "doping_at_that_power_factor_per_cm3": {"300 K": 8e+20}, "seebeck_coefficient_at_that_power_factor_microvolt_per_K": {"300 K": 101}}, "gap_of_these_bands_eV": 1.39}, "structure": {"cell": {"a": 15.43, "b": 3.91, "c": 7.65, "beta": 104.21}, "sites": [["Mo", "4a", 0, 0.0686, 0], ["O", "4a", 0, 0.0111, 0.7742], ["O", "4a", 0, 0.4927, 0.5197], ["Br", "4a", 0.1611, 0.0198, 0.6227], ["Br", "4a", 0.3389, 0.4805, 0.9632]], "relaxed_in": "r²SCAN+rVV10", "starting_structure": "a calculated one from the Materials Project"}, "ground_state": {"method": "r²SCAN+rVV10", "program": "dft", "energy_above_hull_meV_per_atom": 0, "magnetic_order": "none"}, "notes_on_the_results": {"notes": ["The undoped crystal's own electrons and holes change the coefficient by 10 μV/K or more up to 10¹⁸ per cm³ at 900 K, and the second set's often at heavier doping and lower temperature too. Those values hang on the gap, and on giving electrons and holes the same relaxation time. r²SCAN usually makes a gap too narrow. HSE06 gives these bands a gap of 1.98 eV.", "The bands have a gap of 1.39 eV, against a gap of 1.52 eV without spin–orbit coupling.", "Within 0.3 eV of their top, the valence bands have maxima at Γ (one valley), at the zone-boundary point k = (0, 0, 0.5) (one valley, 0.22 eV lower) and at a point near k = (0.15, 0, 0.04) (2 valleys, in one spin–orbit branch, 0.30 eV lower). Here k is in the reciprocal axes of the conventional cell. Valleys with a barrier of under 15 meV between them count as one. Where the coupling parts the spins, a valley that is named for a point may lie beside it.", "The undoped values hang on the gap, and the coefficient above all on the assumption that electrons and holes have the same relaxation time. At 900 K they hold only for a perfect crystal, since a real one's defects can outnumber so few carriers. At 300 and 600 K the gap is too wide for the sums to give them.", "The highest power factor is sought among the dopings of 10¹⁷ to 10²¹ per cm³ that give the coefficient the carriers' own sign, and leave the Fermi level within 0.5 eV of the gap. At 900 K it is still rising at one of those limits. At 300 K its coefficient is under 100 μV/K in size, so the carriers' own conduction of heat would leave a poor thermoelectric."]}, "run_times": {"this_property": ["r²SCAN single point, 2 runs (10 atoms): 7 s (36 k-points) and 16 s (160 k-points) on 4 vCPUs (AMD EPYC).", "r²SCAN single point with band energies (10 atoms, 36 k-points, bands at 109 k-points): 9 s on 16 vCPUs (AMD EPYC).", "r²SCAN single point with band energies (10 atoms, 36 k-points, bands at 32 k-points): 14 s on 4 vCPUs (AMD EPYC).", "r²SCAN+SOC single point with band energies, 3 runs (10 atoms, 36 k-points): from 17 s (bands at 50 k-points) to 47 s (bands at 200 k-points) on 16 vCPUs (AMD EPYC), summing to 89 s.", "BoltzTraP2, band interpolation and Boltzmann transport (10 atoms, 28 bands, 378 irreducible k-points): 11 s on 4 vCPUs (AMD EPYC).", "BoltzTraP2, band interpolation and search for valleys (10 atoms, 28 bands, 378 irreducible k-points): 5 s on 4 vCPUs (AMD EPYC).", "Together these used 30 vCPU-minutes."]}}